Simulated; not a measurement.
{"formula": "TlCuVCl5", "space_group": "C2/c", "property": "relaxed structure and formation energy", "method": {"name": "r²SCAN+U+rVV10 (U = 1 eV on V)", "program": "our DFT code", "known_error": "On oxides and halides with a U in our tests, it missed measured formation enthalpies by 0.03 eV per atom and volumes by 2% on average. Its competing phases and elements may have used any of our builds. Put on one zero, their energies agreed within 0.13 meV per atom in nine of ten, but about one magnetic run in fifty ended in another state."}, "notes": ["A learned potential took the relaxation's first steps, and DFT finished it. No distortion of lower symmetry was looked for, except any that an order of spins or orbitals brings, so the crystal may be unstable against one.", "The values with spin–orbit coupling rest on a further run, with no atom moved and the spins started along c. All the others leave it out. In our tests on six compounds, our DFT code and VASP differed by 0.01 eV per atom on average in the coupling's effect on the formation energy.", "The hull is built from a list of measured and predicted phases of these elements, in the same method. Most of those were relaxed by a learned potential and then loosely by DFT, which in a few left the potential's cell as it was.", "The energies of the metals with a U, and of O₂, F₂ and Cl₂, each have a shift that is fitted to measured formation enthalpies.", "A label such as Cl1 counts that element's sites, in the structure's order.", "The formation energy is relative to hcp Tl, fcc Cu, V's fitted energy and Cl₂'s fitted energy.", "Our list of phases has no other structure of this formula, so none was compared.", "r²SCAN binds monovalent Cu in halides too weakly against divalent Cu and the metal, by 0.3 to 0.5 eV for each Cu atom in our tests against measurement. So it makes the real CuCl, CuBr and CuI unstable, and halides with less Cu too stable.", "In our tests on five chlorides and bromides, the gap in r²SCAN with a U was up to 1.5 eV too narrow.", "r²SCAN+U+rVV10 can choose the wrong magnetic order, or give one to a crystal that really has none."], "caution": "Some of these results are doubtful; see the notes after them.", "structure": {"cell": {"a": 8.07, "b": 11.048, "c": 9.056, "beta": 109.63}, "sites": [["Tl", "4e", 0, 0.3513, 0.25], ["Cu", "4e", 0, 0.6809, 0.25], ["V", "4a", 0, 0, 0], ["Cl", "4e", 0, 0.0741, 0.25], ["Cl", "8f", 0.1046, 0.1959, 0.598], ["Cl", "8f", 0.2026, 0.4269, 0.9485]], "relaxed_in": "r²SCAN+U+rVV10 (U = 1 eV on V)", "before_relaxation": {"source": "a calculated one from the Alexandria database", "space_group": "C2/c", "cell": {"a": 8.459, "b": 11.433, "c": 9.149, "beta": 112.74}, "sites": [["Tl", "4e", 0, 0.3424, 0.25], ["Cu", "4e", 0, 0.6909, 0.25], ["V", "4a", 0, 0, 0], ["Cl", "4e", 0, 0.0643, 0.25], ["Cl", "8f", 0.098, 0.194, 0.5963], ["Cl", "8f", 0.2068, 0.4335, 0.9269]]}}, "values": {"formation_energy_eV_per_atom": -1.175, "energy_above_hull_meV_per_atom": 31, "band_gap_eV": 0.37, "gap_is_direct": false, "least_direct_gap_eV": 0.39, "density_g_per_cm3": 4.33, "volume_Å3_per_atom": 23.76, "magnetic_order": "ferromagnetic", "kind_of_order_is_decided_in_this_method": true, "net_moment_μB_per_formula_unit": 2.0, "formation_energy_with_spin_orbit_eV_per_atom": -1.152, "band_gap_with_spin_orbit_eV": 0.35, "dimensions_of_bonding": 3, "is_polar": false, "nearest_neighbours_Å": {"Cu–Cl": 2.29, "V–Cl": 2.38, "Tl–Cl": 3.06}, "neighbours": {"Tl": "7 Cl at 3.06 to 3.44 Å [2 more Cl at 3.72 Å]", "Cu": "4 Cl (2 at 2.29 and 2 at 2.31 Å) [CuCl₄ tetrahedron, angles 98 to 118°]", "V": "6 Cl (2 at 2.38, 2 at 2.41 and 2 at 2.42 Å) [VCl₆ octahedron, angles 86 to 94°]", "Cl1": "2 V at 2.41 Å (140° apart) and 1 Tl at 3.06 Å", "Cl2": "1 Cu at 2.29 Å, 1 V at 2.38 Å (Cu–Cl–V 127°) and 2 Tl at 3.07 and 3.44 Å", "Cl3": "1 Cu at 2.31 Å, 1 V at 2.42 Å (Cu–Cl–V 136°) and 1 Tl at 3.15 Å"}, "shortest_distances_of_other_pairs_Å": {"Tl–Cu": 3.64}, "lowest_mixture_of_other_formulas": [{"formula": "Tl3V2Cl9", "space_group": "P6_3/mmc", "share_of_atoms": 0.583, "formation_energy_eV_per_atom": -1.391, "structure_is_by_analogy": true}, {"formula": "Cu3Cl4", "space_group": "I-42m", "share_of_atoms": 0.292, "formation_energy_eV_per_atom": -0.661, "structure_is_from": "OQMD"}, {"formula": "VCl2", "space_group": "P-3m1", "share_of_atoms": 0.125, "formation_energy_eV_per_atom": -1.623, "structure_is_from": "the Materials Project"}], "energy_above_that_mixture_meV_per_atom": 31}, "notes_on_the_results": {"notes": ["Through its 7 Cl, Tl shares edges with 2 Tl, 1 Cu and 4 V, and corners with 4 Cu. Through its 4 Cl, Cu shares an edge with 1 Tl, and corners with 4 Tl and 4 V. Through its 6 Cl, V shares edges with 4 Tl, and corners with 4 Cu and 2 V (V–Cl–V 140°).", "Occupations of the d shells' natural orbitals, out of 1 for each spin, with U = 1 eV on V: V, majority 0.99 × 2, 0.32, 0.28, 0.23 and minority 0.22, 0.19, 0.09, 0.06 × 2.", "The electrons with a U may settle in several states, and this is the lowest that a search found in this cell.", "The band gap is indirect, from Γ to a point near k = (0.32, 0.04, 0.06). At their nearest, the two edges' k-points lie 0.28 Å⁻¹ apart. Both edges of the gap belong to the majority spin. The least direct gap within one spin lies at Γ. Here k is in the reciprocal axes of the conventional cell.", "Spin–orbit coupling changes the gap by at most a third, and on average narrows the direct gaps by under a third of the least one, so the bands are taken not to be inverted by it."]}, "run_times": {"relaxation_and_ground_state": ["The learned potential PET-OMat, first guess at the structure, which DFT may not use (16 atoms): 10 s on 4 vCPUs (AMD EPYC).", "Our DFT code, r²SCAN+U+rVV10 single point, 5 runs (16 atoms): from 28 s (48 k-points, light settings) to 80 s (24 k-points, spin-polarised) on 4 vCPUs (Intel Xeon), summing to 3.7 min.", "Our DFT code, r²SCAN+U+rVV10 single point, 10 runs (spin-polarised): from 15 s (16 atoms, 48 k-points, light settings) to 2.8 min (64 atoms, 16 k-points, light settings) on 16 vCPUs, summing to 9.4 min.", "Our DFT code, r²SCAN+U+rVV10 search for the lowest filling of the orbitals, 2 runs (16 atoms, 9 k-points, spin-polarised, light settings): 45 s to 10 min each on 4 vCPUs.", "Our DFT code, r²SCAN+U+rVV10 relaxation, 5 runs (spin-polarised): from 40 s (16 atoms, 120 k-points, 2 steps) to 3.8 min (32 atoms, 60 k-points, 4 steps) on 16 vCPUs (Intel Xeon), summing to 8.8 min.", "Our DFT code, r²SCAN+U+rVV10 single point with band energies, 4 runs (16 atoms, spin-polarised): from 18 s (36 k-points, bands at 15 k-points) to 48 s (120 k-points, bands at 20 k-points) on 16 vCPUs (Intel Xeon), summing to 2.4 min.", "Our DFT code, r²SCAN+U+rVV10+SOC single point with band energies, 2 runs (16 atoms, 36 k-points): 54 s (with a search for the band edges over many further k-points) and 72 s (bands at 15 k-points) on 16 vCPUs (Intel Xeon).", "Together these used 7.0 vCPU-hours."]}}